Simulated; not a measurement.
{"formula": "V2CTe2", "space_group": "R-3m", "property": "relaxed structure and formation energy", "method": {"name": "r²SCAN+rVV10", "program": "dft", "known_error": "On layered crystals in our tests, it missed measured formation enthalpies by 0.08 eV per atom and volumes by 1.9% on average. Its competing phases and elements may have used any of our builds. Put on one zero, their energies agreed within 0.13 meV per atom in nine of ten, but about one magnetic run in fifty ended in another state."}, "notes": ["The values with spin–orbit coupling rest on a further run, with no atom moved. All the others leave it out.", "The hull is built from a list of measured and predicted phases of these elements, in the same method. Most of those were relaxed by a learned potential and then loosely by DFT, which in a few left the potential's cell as it was.", "In our tests the cohesive energies of 22 transition metals missed by 0.4 eV per atom on average, and a compound carries its elements' errors in proportion.", "The states at the Fermi level are averaged over about 0.1 eV.", "The formation energy is relative to bcc V, graphite and trigonal Te.", "Our list of phases has no other structure of this formula, so none was compared."], "values": {"formation_energy_eV_per_atom": -0.422, "energy_above_hull_meV_per_atom": 156, "cohesive_energy_eV_per_atom": 4.94, "band_gap_eV": 0.0, "states_at_fermi_level_per_eV_per_atom": 0.42, "unenhanced_sommerfeld_coefficient_mJ_per_K2_per_mol_of_atoms": 0.99, "density_g_per_cm3": 6.89, "volume_Å3_per_atom": 17.78, "magnetic_order": "none", "list_of_orders": [{"order": "spins opposed in 1/3 of the V–V pairs at 2.73 Å and none at 7.77 Å (0.3 μB on V)", "energy_meV_per_magnetic_atom": -1.5}, {"order": "spins opposed in 1/3 of the V–V pairs at 2.73 Å and all at 7.77 Å (0.3 μB on V)", "energy_meV_per_magnetic_atom": -1.4}, {"order": "no moments", "energy_meV_per_magnetic_atom": 0}], "formation_energy_with_spin_orbit_eV_per_atom": -0.419, "band_gap_with_spin_orbit_eV": 0.0, "states_at_fermi_level_with_spin_orbit_per_eV_per_atom": 0.4, "dimensions_of_bonding": 2, "is_polar": false, "nearest_neighbours_Å": {"V–C": 2.12, "V–Te": 2.71}, "neighbours": {"V": "3 C at 2.12 Å, 3 Te at 2.71 Å and 3 V at 2.73 Å [VC₃Te₃ octahedron, angles 74 to 100°]", "C": "6 V at 2.12 Å", "Te": "3 V at 2.71 Å"}, "lowest_mixture_of_other_formulas": [{"formula": "VTe2", "space_group": "Pa-3", "share_of_atoms": 0.6, "formation_energy_eV_per_atom": -0.547, "structure_is_by_analogy": true}, {"formula": "V6C5", "space_group": "P3_112", "share_of_atoms": 0.367, "formation_energy_eV_per_atom": -0.683, "structure_is_from": "the Materials Project"}, {"formula": "C", "share_of_atoms": 0.033}], "energy_above_that_mixture_meV_per_atom": 156}, "structure": {"cell": {"a": 3.247, "c": 29.212}, "sites": [["V", "6c", 0, 0, 0.3672], ["C", "3a", 0, 0, 0], ["Te", "6c", 0, 0, 0.2327]], "relaxed_in": "r²SCAN+rVV10", "before_relaxation": {"source": "a guess, made by putting other elements into a structure that a learned potential had relaxed, and scaling its cell", "space_group": "R-3m", "cell": {"a": 3.302, "c": 29.062}, "sites": [["V", "6c", 0, 0, 0.373], ["C", "3a", 0, 0, 0], ["Te", "6c", 0, 0, 0.2319]]}}, "notes_on_the_results": {"notes": ["DFT reaches this structure both by itself and after a learned potential has taken the relaxation's first steps. No distortion of lower symmetry was looked for, except any that an order of spins or orbitals brings, so the crystal may be unstable against one.", "Through its 3 C and 3 Te, V shares edges with 9 V, and corners with 3 V (V–C–V 180°).", "The strongest bonds, judged by their lengths, form layers, and the shortest contact between those is Te–Te at 4.29 Å.", "No state is clearly lower than this one, of those found from nine collinear starts. The list's distances and energies, per V, are from rougher runs with fewer k-points, on the structure relaxed from parallel spins. With the two compared states relaxed and with the full k-points, the lowest of them lies 0.2 meV per V below this state, which is too little to count."]}, "run_times": {"relaxation_and_ground_state": ["The learned potential PET-OMat, first guess at the structure, which DFT may not use (5 atoms): 11 s on 4 vCPUs (AMD EPYC).", "r²SCAN+rVV10 single point, 9 runs (5 atoms): from 4 s (722 k-points, light settings) to 27 s (675 k-points, spin-polarised, light settings) on 4 vCPUs, summing to 1.7 min.", "r²SCAN+rVV10 single point, 6 runs (10 atoms, spin-polarised, light settings): from 6 s (361 k-points) to 12 s (392 k-points) on 16 vCPUs, summing to 55 s.", "r²SCAN+rVV10 relaxation, 4 runs: from 10 s (5 atoms, 432 k-points, spin-polarised, 8 steps) to 40 s (10 atoms, 512 k-points, spin-polarised, 5 steps) on 16 vCPUs, summing to 78 s.", "r²SCAN+rVV10 relaxation, 2 runs (5 atoms, 169 k-points): 7 s (6 steps) and 7 s (3 steps) on 4 vCPUs (AMD EPYC).", "r²SCAN+rVV10 single point with band energies (5 atoms, 675 k-points, bands at 276 k-points): 6 s on 16 vCPUs (AMD EPYC).", "r²SCAN+rVV10 single point with density of states (5 atoms, 225 k-points, 1,800-point k-mesh for the density of states): 18 s on 4 vCPUs (Intel Xeon).", "r²SCAN+rVV10+SOC single point with density of states (5 atoms, 225 k-points, 1,800-point k-mesh for the density of states): 10 s on 16 vCPUs (AMD EPYC).", "Together these used 49 vCPU-minutes."]}}